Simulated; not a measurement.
{"formula": "Rb3Hg4F12", "space_group": "Im-3", "property": "optical response and colour of a metal", "method": {"name": "r²SCAN", "program": "dft", "known_error": "In our tests on 21 metals, its reflectance near 633 nm missed the measured one by 4 percentage points in the median, but by 19 to 28 in copper, TiN and AuAl₂, and in an earlier test by 38 in VN."}, "notes": ["The spectrum is that of independent particles, without local fields or spin–orbit coupling. The free electrons' damping isn't calculated, but taken as 0.1 eV. The transitions between bands are smeared by 0.1 eV, and their lifetimes, which would smooth peaks and dips, are left out.", "A reflectance is a flat surface's at normal incidence, and the colour is that of its mirror reflection in daylight. They and ε are means over polarisations. The film is free-standing and has that mean ε, and the sunlight is AM1.5G. The sphere is far smaller than the wavelength, and a value for a range is a mean over photon energy.", "The lowest plasmon is taken as the first energy at which ε₁ rises through zero with an ε₂ under 2, or under 5 if that zero is sharp. The strongest peak of energy loss can lie far higher."], "caution": "The crystal's structure or ground state is in some doubt; see the notes after the results.", "values": {"unscreened_plasma_energy_of_free_electrons_eV": 1.95, "lowest_plasmon_eV": 1.28, "interband_onset_eV": null, "width_of_clear_window_above_plasmon_eV": 3.01, "reflectance_percent": {"450 nm": 4, "550 nm": 3, "633 nm": 2, "650 nm": 1}, "permittivity_at_633_nm": {"ε1": 1.7, "ε2": 0.09}, "interband_ε2": {"0.5 eV": 1.1, "0.75 eV": 0.26, "1 eV": 0.11, "1.25 eV": 0.05, "1.5 eV": 0.03, "2 eV": 0.04, "3 eV": 0.01, "5 eV": 3.0}, "colour_CIELAB": {"L*": 20, "a*": -4, "b*": -7, "C*": 8}, "sunlight_absorbed_by_an_opaque_piece_percent": 78, "daylight_through_a_10_nm_film_percent": 98, "absorption_of_a_small_sphere_in_water_um2_per_um3": {"400 to 700 nm": 0.83, "700 to 1350 nm": 5.3}, "mean_interband_ε2_from_800_to_2500_nm": 0.2}, "structure": {"cell": {"a": 8.934}, "sites": [["Rb", "6b", 0, 0.5, 0.5], ["Hg", "8c", 0.25, 0.25, 0.25], ["F", "24g", 0, 0.2507, 0.2758]], "relaxed_in": "r²SCAN", "starting_structure": "a calculated one from the Alexandria database"}, "ground_state": {"method": "r²SCAN", "program": "dft", "energy_above_hull_meV_per_atom": 2, "magnetic_order": "none"}, "notes_on_the_results": {"notes": ["With the transitions between bands, the lowest plasmon lies at 1.28 eV, where the mean ε₁ rises through zero and ε₂, with the free electrons' part, is 0.23.", "Up to 8 eV, the mean ε₂ of the transitions between bands has local peaks of 0.17 at 2.6 eV, 3.2 at 5.1 eV and 1.6 at 6.2 eV. It is already over 1 at 0.3 eV, the lowest energy that is looked at, so no onset is given. But it falls under 1 higher up. Counting only energies below 5 eV, it stays there longest from 0.51 eV, and that stretch ends at 4.29 eV. It stays under 1 from the plasmon up to 4.29 eV, which is a clear window of 3.01 eV.", "Between 0.5 and 5 eV, a small sphere of it in water absorbs with its most prominent peak at 0.85 eV, where its cross-section for each volume is 113 μm² per μm³ and ε is −3.4 + 0.79i. The sphere's plasmon needs ε₁ near −3.5 and a small ε₂.", "The remaining notes are on the crystal's structure and ground state.", "By the formula's charges, there are holes on its Hg or its anions, which r²SCAN may spread too far. So the real crystal may have moments or a gap, as most other salts with such holes do in our calculations."]}, "run_times": {"this_property": ["r²SCAN single point with independent-particle optics (19 atoms, 6×6×6 k-mesh, 200 bands, k·p interpolation between the k-points): 80 s on 4 vCPUs (Intel Xeon)."]}}